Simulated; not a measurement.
{"formula": "Sc2AuC", "space_group": "P6_3/mmc", "property": "relaxed structure and formation energy", "method": {"name": "r²SCAN", "program": "dft", "known_error": "On alloys and other crystals with few anions or none in our tests, it missed measured formation enthalpies by 0.05 eV per atom and volumes by 1.5% on average. Its competing phases and elements may have used any of our builds. Put on one zero, their energies agreed within 0.13 meV per atom in nine of ten, but about one magnetic run in fifty ended in another state."}, "notes": ["A learned potential took the relaxation's first steps, and DFT finished it. No distortion of lower symmetry was looked for, except any that an order of spins or orbitals brings, so the crystal may be unstable against one.", "The values with spin–orbit coupling rest on a further run, with no atom moved and the spins started along c. All the others leave it out.", "The hull is built from a list of measured and predicted phases of these elements, in the same method. Most of those were relaxed by a learned potential and then loosely by DFT, which in a few left the potential's cell as it was.", "In our tests the cohesive energies of 22 transition metals missed by 0.4 eV per atom on average, and a compound carries its elements' errors in proportion.", "The states at the Fermi level are averaged over about 0.1 eV.", "The formation energy is relative to hcp Sc (ferromagnetic in r²SCAN, unlike the real metal; the moments lower that metal by about 40 meV per Sc atom), fcc Au and graphite.", "Our list of phases has no other structure of this formula, so none was compared."], "caution": "Some of these results are doubtful; see the notes after them.", "values": {"formation_energy_eV_per_atom": -0.706, "energy_above_hull_meV_per_atom": 31, "cohesive_energy_eV_per_atom": 5.48, "band_gap_eV": 0.0, "states_at_fermi_level_per_eV_per_atom": 0.5, "unenhanced_sommerfeld_coefficient_mJ_per_K2_per_mol_of_atoms": 1.17, "density_g_per_cm3": 7.41, "volume_Å3_per_atom": 16.76, "magnetic_order": "antiferromagnetic", "kind_of_order_is_decided_in_this_method": false, "net_moment_μB_per_formula_unit": 0.0, "formation_energy_with_spin_orbit_eV_per_atom": -0.708, "band_gap_with_spin_orbit_eV": 0.0, "states_at_fermi_level_with_spin_orbit_per_eV_per_atom": 0.51, "dimensions_of_bonding": 3, "is_polar": false, "nearest_neighbours_Å": {"Sc–C": 2.3, "Sc–Au": 2.9}, "neighbours": {"Sc": "3 C at 2.30 Å, 3 Au at 2.90 Å and 9 Sc (3 at 3.10 and 6 at 3.41 Å)", "Au": "6 Sc at 2.90 Å and 6 Au at 3.41 Å", "C": "6 Sc at 2.30 Å [CSc₆ octahedron, angles 85 to 95°]"}, "lowest_mixture_of_other_formulas": [{"formula": "Sc4C3", "space_group": "I-43d", "share_of_atoms": 0.5, "formation_energy_eV_per_atom": -0.641, "structure_is_from": "the Materials Project"}, {"formula": "ScAu2", "space_group": "I4/mmm", "share_of_atoms": 0.321, "formation_energy_eV_per_atom": -0.874, "structure_is_from": "the Materials Project"}, {"formula": "Sc3AuC", "space_group": "Pnma", "share_of_atoms": 0.179, "formation_energy_eV_per_atom": -0.76, "structure_is_from": "OQMD"}], "energy_above_that_mixture_meV_per_atom": 31}, "structure": {"cell": {"a": 3.408, "c": 13.323}, "sites": [["Sc", "4f", "1/3", "2/3", 0.5901], ["Au", "2c", "1/3", "2/3", 0.25], ["C", "2a", 0, 0, 0]], "relaxed_in": "r²SCAN", "before_relaxation": {"source": "a calculated one from the Open Quantum Materials Database", "space_group": "P6_3/mmc", "cell": {"a": 3.419, "c": 13.393}, "sites": [["Sc", "4f", "1/3", "2/3", 0.5894], ["Au", "2c", "1/3", "2/3", 0.25], ["C", "2a", 0, 0, 0]]}}, "notes_on_the_results": {"notes": ["Through its 3 C, Sc shares edges with 3 Sc, and corners with 9 Sc (Sc–C–Sc 95 to 180°). That count leaves out Au.", "The magnetic order is undecided, since the lowest states are too close to rank with confidence. Only some starts reach its moments, and DFT often gives such a metal moments that the real one lacks, so this one's may not be real."]}, "run_times": {"relaxation_and_ground_state": ["The learned potential PET-MAD, first guess at the structure, which DFT may not use (8 atoms): 19 s on 4 vCPUs (AMD EPYC).", "r²SCAN single point, 10 runs (8 atoms): from 5 s (300 k-points, light settings) to 40 s (900 k-points, spin-polarised) on 4 vCPUs (AMD EPYC), summing to 2.6 min.", "r²SCAN single point, 2 runs (16 atoms, 150 k-points, spin-polarised, light settings): 13 to 19 s each on 16 vCPUs (AMD EPYC).", "r²SCAN relaxation, 2 runs (8 atoms, spin-polarised): 11 s (363 k-points, 6 steps) and 28 s (900 k-points, 5 steps) on 16 vCPUs (AMD EPYC).", "r²SCAN relaxation (8 atoms, 363 k-points, 5 steps): 13 s on 4 vCPUs (AMD EPYC).", "r²SCAN single point with band energies (8 atoms, 900 k-points, bands at 144 k-points, spin-polarised): 20 s on 16 vCPUs (AMD EPYC).", "r²SCAN single point with density of states (8 atoms, 243 k-points, 1,944-point k-mesh for the density of states, spin-polarised): 12 s on 16 vCPUs (AMD EPYC).", "r²SCAN+SOC single point with density of states (8 atoms, 243 k-points, 1,944-point k-mesh for the density of states): 43 s on 16 vCPUs (AMD EPYC).", "Together these used 52 vCPU-minutes."]}}